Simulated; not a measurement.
{"material": "amorphous SiO₂/largely crystalline HfO₂ with an oxide layer of 75% Al and 25% Sn", "family": "dipole layers between amorphous silica and largely crystalline hafnia", "design": {"dopant": "Sn", "codopant": "Al", "share": 75}, "added_cations_1e14_per_cm2": {"Al": 5.44, "Sn": 1.81}, "method": "Learned potentials made this structure. NEP89 quenched the two films, and PET-MAD relaxed them, and then, with every mass set to 25 u, melted the middle of the stack at 5000 K, held it at 3200 K for 4.5 ps, cooled it to 1400 K in 9 ps and then to 100 K, and relaxed it. r²SCAN at 500 eV (PAW, Γ point, dipole correction) then relaxed it for up to 12 steps, towards 0.12 eV/Å. Atoms tagged 0 stayed where the potentials put them, and those tagged 2 moved as one body. The undoped stacks' and crystalline oxides' values were calculated beforehand in the DFT code, with the same PAW files. A threshold shift is the vacuum step of a blank, which is the same stack with a layer of HfO₂, less this stack's.", "check_against_measurements": "This method missed its check: for six elements, differences between mean shifts were 0.32 V off, where 0.25 was allowed and predicting no change gives 0.44. That supports a large change's direction, and not its size. The other quantities are unchecked. Measured with Al alone, in other stacks: +40 mV for each 10¹⁴/cm² (Suarez-Segovia et al., IEEE Electron Device Letters), and +0.12 V for 0.56 nm of its oxide (Zheng et al., IEEE Transactions on Electron Devices, 2022). No measured shift was compared for Sn.", "limits": "There is no silicon channel, gate metal or fixed charge, and the layer was put at the interface by hand. The potentials have no explicit long-range electrostatics. PET-MAD's energies favour large dipoles more than r²SCAN's do, so it probably exaggerates differences between layers. The slab's free faces can set its gap. The melt's height is fixed by an assumed volume for each oxide, which the added thickness mostly repeats.", "note": "This is one small glass. Its step scatters from glass to glass by 0.6 to 1.2 V, depending on the layer, so only the mean of many is a prediction. A state's shares are as the DFT code divides it among the atoms, and another division would give other shares.", "zero_of_the_shifts": "The blank only adds HfO₂ to HfO₂, which should shift nothing, yet its vacuum step lies 0.26 ± 0.05 V from that of the stack with no layer, for an unknown cause. So the zero of these shifts is unsure by about that much, and those from the blank were mostly more negative than the measured ones. This layer's mean shift is negative from the blank and positive from the stack with no layer, so the calculation doesn't show which way it moves a threshold.", "threshold_shift_of_all_cells_V": {"mean": -0.05, "standard_error": 0.076, "cells": 117, "mean_from_the_stack_with_no_layer": 0.253}, "r2SCAN": {"vacuum_step_hafnia_less_silica_eV": -1.099, "slab_gap_eV": 3.013, "highest_filled_state_shares": {"O": 0.95, "Si": 0.0, "Hf": 0.04, "Al": 0.01, "Sn": 0.0}, "lowest_empty_state_shares": {"O": 0.55, "Si": 0.01, "Hf": 0.07, "Al": 0.03, "Sn": 0.35}, "threshold_shift_V": -0.591, "largest_force_left_eV_per_angstrom": 0.079, "dopants": {"Al": {"effective_coordination_number": 3.94, "oxygen_bond_angstrom": 1.78, "share_of_its_oxygens_on_Si": 0.43, "share_of_its_oxygens_on_Hf": 0.62}, "Sn": {"effective_coordination_number": 4.61, "oxygen_bond_angstrom": 2.001, "share_of_its_oxygens_on_Si": 0.3, "share_of_its_oxygens_on_Hf": 0.7}}, "Si_O_Si_bridges": 42, "oxygens_on_one_Si": 12, "O_O_bonds": 0}, "structure_from_the_learned_potentials": {"cell_angstrom": [10.5, 10.5, 29.0], "elements": "O O O O O O O O O Si O O Si Si O Si Si Si O O O O O O O Si O O O O O Si O O O O O O O O O O Si Si Si O Si O O O Si O O O Si Si O O Si Si Si O Si O Si Si O O Si O Si Si O Hf O O O O O O O Hf Hf O O O Hf Hf O Hf O O O Hf Hf O Hf O O O Hf O O O O O O Hf O O O O Hf O O Hf O Hf Hf O O O O Hf O Hf O O O O O Hf O Hf Hf O Hf Hf O Hf O Hf O O Al O O O Al O Al O O O Sn Sn O Al O O Al O Al O O", "tags": "100100010010101110101101110110001101111000110010000000101110111110110000222121121221112121122211111112121211212221111122122112111222221221222122111111111111111111111", "positions_angstrom": [[1.997, 2.296, 10.46], [7.977, 2.748, 7.07], [0.426, 9.484, 7.652], [1.886, 1.912, 13.068], [2.584, 2.646, 5.942], [4.185, 0.449, 6.403], [9.515, 9.741, 5.465], [1.64, 5.637, 10.092], [2.039, 4.202, 7.968], [7.746, 1.691, 8.265], [1.938, 7.407, 17.941], [6.371, 1.012, 7.808], [3.154, 1.771, 9.465], [0.568, 9.525, 6.026], [5.266, 7.1, 13.317], [5.107, 4.594, 9.705], [1.772, 5.725, 11.702], [9.56, 9.828, 8.44], [6.251, 10.367, 10.67], [1.297, 8.131, 5.528], [8.642, 6.003, 10.362], [4.368, 3.044, 9.559], [8.597, 4.931, 5.828], [0.218, 6.016, 12.157], [7.488, 2.077, 9.833], [2.841, 3.182, 13.365], [0.085, 3.268, 6.44], [8.183, 6.93, 12.731], [5.177, 5.494, 11.154], [8.351, 9.051, 7.684], [9.152, 0.88, 8.27], [5.559, 10.349, 7.061], [5.759, 1.527, 14.885], [8.495, 4.544, 12.658], [2.138, 6.81, 7.704], [0.747, 0.248, 11.371], [9.669, 9.252, 9.937], [6.912, 2.066, 12.383], [2.33, 4.384, 12.388], [9.245, 4.48, 8.412], [2.243, 1.184, 8.094], [7.773, 6.522, 7.779], [9.118, 5.86, 11.896], [1.846, 7.294, 16.236], [9.147, 3.828, 6.904], [1.614, 5.299, 5.645], [5.8, 2.548, 13.615], [8.038, 7.598, 5.443], [1.598, 0.23, 5.692], [6.657, 4.666, 9.039], [1.607, 3.85, 6.45], [4.051, 5.562, 8.962], [10.165, 6.702, 6.808], [6.602, 9.758, 5.922], [7.248, 1.055, 11.078], [1.216, 6.734, 6.369], [2.735, 3.675, 14.877], [4.755, 8.256, 10.78], [4.973, 9.655, 9.914], [2.69, 1.112, 6.525], [4.563, 6.933, 11.803], [2.934, 6.836, 12.009], [9.888, 9.896, 11.418], [3.863, 0.371, 9.97], [1.035, 1.801, 11.692], [8.066, 5.465, 8.96], [4.338, 2.666, 12.947], [8.637, 0.44, 11.578], [8.619, 6.443, 6.406], [5.19, 9.317, 8.293], [2.451, 5.576, 8.716], [8.099, 9.102, 6.072], [5.584, 3.946, 21.74], [4.114, 7.446, 23.127], [2.818, 2.199, 23.502], [7.177, 7.677, 17.771], [5.26, 9.196, 23.553], [7.756, 9.844, 13.888], [9.853, 0.426, 17.776], [8.113, 3.947, 21.55], [8.544, 2.334, 14.567], [6.7, 5.696, 22.031], [1.45, 2.199, 22.028], [1.789, 2.199, 19.886], [6.846, 5.774, 19.946], [9.516, 2.091, 19.654], [1.451, 9.198, 22.025], [7.221, 5.686, 14.207], [0.012, 2.196, 23.554], [3.195, 0.463, 19.43], [9.949, 8.855, 12.612], [2.819, 9.201, 23.5], [2.817, 5.702, 23.501], [4.114, 0.446, 23.13], [8.43, 3.972, 19.369], [4.359, 2.185, 19.635], [3.312, 3.872, 19.418], [5.96, 6.193, 15.813], [1.827, 5.66, 19.878], [0.158, 2.944, 16.227], [5.686, 9.171, 18.125], [2.864, 7.448, 21.543], [1.724, 9.16, 19.826], [5.259, 5.695, 23.553], [1.845, 0.437, 17.93], [8.068, 5.699, 23.507], [6.985, 2.132, 19.792], [5.902, 2.116, 18.109], [0.334, 3.948, 21.741], [6.957, 9.284, 19.811], [0.335, 7.448, 21.74], [0.012, 9.198, 23.553], [9.365, 7.447, 23.133], [9.727, 7.249, 17.738], [9.506, 9.124, 19.494], [5.824, 5.808, 18.058], [5.08, 3.923, 17.864], [0.56, 9.304, 18.047], [4.113, 3.945, 23.131], [8.114, 0.448, 21.548], [9.508, 5.798, 19.944], [8.07, 2.199, 23.508], [8.115, 7.446, 21.549], [0.525, 2.118, 18.215], [4.289, 5.658, 19.555], [6.701, 2.198, 22.033], [7.813, 2.847, 17.429], [7.864, 5.364, 17.879], [10.187, 4.028, 18.368], [2.864, 0.448, 21.544], [5.586, 0.448, 21.741], [9.366, 0.446, 23.131], [0.335, 0.448, 21.737], [1.449, 5.699, 22.027], [3.262, 7.44, 19.505], [5.26, 2.196, 23.557], [6.702, 9.197, 22.03], [8.445, 0.386, 19.32], [5.588, 7.446, 21.74], [9.364, 3.947, 23.134], [8.069, 9.2, 23.506], [8.324, 7.386, 19.472], [2.861, 3.948, 21.546], [0.011, 5.698, 23.555], [8.687, 8.389, 13.7], [1.163, 5.745, 16.32], [8.31, 7.502, 15.159], [5.521, 9.023, 15.862], [8.38, 6.6, 16.654], [3.196, 7.267, 15.414], [1.602, 3.982, 16.113], [2.199, 3.622, 17.753], [0.9, 8.587, 16.102], [4.609, 7.46, 17.902], [6.836, 10.474, 15.417], [0.46, 5.816, 18.464], [8.588, 5.018, 15.526], [8.785, 2.796, 12.932], [7.13, 0.217, 17.453], [10.17, 2.625, 11.901], [8.867, 3.276, 15.997], [4.677, 0.471, 17.889], [4.9, 7.478, 15.122], [4.283, 9.206, 19.677], [6.245, 4.01, 14.037]]}, "structure_after_r2SCAN": {"cell_angstrom": [10.5, 10.5, 29.0], "elements": "O O O O O O O O O Si O O Si Si O Si Si Si O O O O O O O Si O O O O O Si O O O O O O O O O O Si Si Si O Si O O O Si O O O Si Si O O Si Si Si O Si O Si Si O O Si O Si Si O Hf O O O O O O O Hf Hf O O O Hf Hf O Hf O O O Hf Hf O Hf O O O Hf O O O O O O Hf O O O O Hf O O Hf O Hf Hf O O O O Hf O Hf O O O O O Hf O Hf Hf O Hf Hf O Hf O Hf O O Al O O O Al O Al O O O Sn Sn O Al O O Al O Al O O", "tags": "100100010010101110101101110110001101111000110010000000101110111110110000222121121221112121122211111112121211212221111122122112111222221221222122111111111111111111111", "positions_angstrom": [[2.039, 2.357, 10.409], [7.977, 2.748, 7.07], [0.426, 9.484, 7.652], [1.869, 1.961, 13.003], [2.584, 2.646, 5.942], [4.185, 0.449, 6.403], [9.515, 9.741, 5.465], [1.6, 5.684, 10.056], [2.039, 4.202, 7.968], [7.746, 1.691, 8.265], [1.907, 7.522, 17.603], [6.371, 1.012, 7.808], [3.181, 1.787, 9.436], [0.568, 9.525, 6.026], [5.31, 7.16, 13.189], [5.112, 4.588, 9.687], [1.763, 5.771, 11.653], [9.56, 9.828, 8.44], [6.28, 10.357, 10.631], [1.297, 8.131, 5.528], [8.705, 6.091, 10.278], [4.399, 3.043, 9.512], [8.597, 4.931, 5.828], [0.226, 6.071, 12.146], [7.464, 2.115, 9.805], [2.862, 3.213, 13.234], [0.085, 3.268, 6.44], [8.187, 7.01, 12.57], [5.184, 5.504, 11.122], [8.351, 9.051, 7.684], [9.152, 0.88, 8.27], [5.559, 10.349, 7.061], [5.736, 1.663, 14.782], [8.449, 4.593, 12.477], [2.138, 6.81, 7.704], [0.759, 0.328, 11.276], [9.657, 9.266, 9.937], [6.878, 2.118, 12.283], [2.317, 4.404, 12.271], [9.245, 4.48, 8.412], [2.243, 1.184, 8.094], [7.773, 6.522, 7.779], [9.14, 5.915, 11.81], [1.803, 7.428, 15.903], [9.147, 3.828, 6.904], [1.614, 5.299, 5.645], [5.767, 2.634, 13.475], [8.038, 7.598, 5.443], [1.598, 0.23, 5.692], [6.657, 4.666, 9.039], [1.607, 3.85, 6.45], [4.051, 5.562, 8.962], [10.165, 6.702, 6.808], [6.602, 9.758, 5.922], [7.235, 1.074, 11.032], [1.216, 6.734, 6.369], [2.845, 3.75, 14.728], [4.743, 8.274, 10.724], [4.978, 9.671, 9.893], [2.69, 1.112, 6.525], [4.56, 6.953, 11.72], [2.938, 6.862, 11.953], [9.906, 9.982, 11.371], [3.882, 0.393, 9.96], [1.044, 1.877, 11.608], [8.066, 5.465, 8.96], [4.327, 2.676, 12.756], [8.674, 0.559, 11.504], [8.619, 6.443, 6.406], [5.19, 9.317, 8.293], [2.451, 5.576, 8.716], [8.099, 9.102, 6.072], [5.594, 4.091, 21.407], [4.124, 7.592, 22.794], [2.828, 2.345, 23.169], [7.153, 7.79, 17.516], [5.27, 9.341, 23.22], [7.575, 9.905, 13.563], [9.847, 0.588, 17.438], [8.123, 4.093, 21.217], [8.512, 2.379, 14.372], [6.71, 5.841, 21.698], [1.459, 2.344, 21.694], [1.798, 2.344, 19.549], [6.864, 5.91, 19.634], [9.533, 2.239, 19.338], [1.461, 9.343, 21.692], [7.129, 5.793, 13.985], [0.022, 2.341, 23.221], [3.199, 0.615, 19.097], [9.963, 8.977, 12.589], [2.829, 9.346, 23.167], [2.827, 5.847, 23.168], [4.124, 0.591, 22.797], [8.406, 4.108, 19.052], [4.358, 2.33, 19.305], [3.322, 4.031, 19.111], [5.923, 6.293, 15.611], [1.82, 5.807, 19.548], [0.177, 3.076, 15.893], [5.684, 9.305, 17.848], [2.874, 7.593, 21.21], [1.73, 9.29, 19.472], [5.268, 5.841, 23.22], [1.845, 0.588, 17.593], [8.078, 5.844, 23.174], [6.981, 2.28, 19.462], [5.882, 2.264, 17.773], [0.344, 4.094, 21.408], [6.974, 9.439, 19.508], [0.345, 7.594, 21.407], [0.022, 9.343, 23.22], [9.374, 7.593, 22.8], [9.71, 7.348, 17.424], [9.517, 9.275, 19.14], [5.8, 5.95, 17.785], [5.056, 4.067, 17.568], [0.558, 9.461, 17.702], [4.122, 4.091, 22.798], [8.124, 0.593, 21.215], [9.519, 5.93, 19.617], [8.08, 2.345, 23.175], [8.125, 7.592, 21.216], [0.521, 2.266, 17.898], [4.282, 5.822, 19.265], [6.711, 2.343, 21.7], [7.812, 2.955, 17.139], [7.81, 5.455, 17.562], [10.126, 4.171, 17.989], [2.873, 0.593, 21.211], [5.596, 0.593, 21.408], [9.376, 0.592, 22.798], [0.345, 0.593, 21.404], [1.459, 5.845, 21.694], [3.238, 7.6, 19.172], [5.27, 2.342, 23.224], [6.712, 9.343, 21.697], [8.451, 0.545, 18.993], [5.598, 7.592, 21.407], [9.374, 4.092, 22.801], [8.079, 9.345, 23.173], [8.349, 7.54, 19.168], [2.871, 4.093, 21.213], [0.021, 5.843, 23.222], [8.601, 8.493, 13.516], [1.123, 5.887, 15.949], [8.196, 7.661, 14.966], [5.508, 9.165, 15.616], [8.353, 6.692, 16.388], [3.172, 7.414, 15.114], [1.594, 4.142, 15.823], [2.156, 3.847, 17.476], [0.863, 8.724, 15.773], [4.578, 7.612, 17.575], [6.846, 10.592, 15.168], [0.456, 5.929, 18.137], [8.569, 5.14, 15.24], [8.771, 2.855, 12.746], [7.148, 0.324, 17.165], [10.198, 2.733, 11.774], [8.873, 3.406, 15.74], [4.677, 0.608, 17.576], [4.887, 7.607, 14.962], [4.28, 9.352, 19.372], [6.168, 4.113, 13.858]]}, "run_times": ["melt and quench of 2 cells with the learned potential PET-MAD, 64 runs (165 atoms): 2,051 to 6,573 s each on 4 vCPUs (AMD EPYC, Intel Xeon).", "r²SCAN relaxation, 127 runs (165 atoms): 98 to 1,062 s each on 16 vCPUs (AMD EPYC, Intel Xeon).", "HSE06 single point, 3 runs (165 atoms): 389 to 684 s each on 16 vCPUs (AMD EPYC)."]}